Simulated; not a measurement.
{"formula": "LuVO4", "space_group": "I4_1/amd", "property": "relaxed structure and ground state", "method": {"name": "vdW-DF2", "program": "VASP 6.6.1", "in_general": "The crystal is relaxed with density functional theory in VASP, a plane-wave PAW code, using vdW-DF2, a nonlocal van der Waals functional, with spin. DFT starts from a learned potential's guess (PET-MAD or PET-OMat) where that lies near the starting structure, and from the starting structure too where the guess goes far. A few collinear magnetic orders are tried wherever a moment survives, and the relaxation keeps the starting symmetry unless such an order lowers it. All this is at 0 K, for perfectly ordered crystals, without zero-point energy, spin–orbit coupling or a Hubbard U. VASP gives the energies, forces and stresses, and our own optimiser moves the atoms and the cell, with the stress corrected for the finite cutoff."}, "structure": {"origin_choice": 2, "cell": {"a": 7.165, "c": 6.386}, "sites": [["Lu", "4a", 0, 0.75, 0.125], ["V", "4b", 0, 0.25, 0.375], ["O", "16h", 0, 0.063, 0.2008]], "relaxed_in": "vdW-DF2", "starting_structure": "a measured one from the Crystallography Open Database", "before_relaxation": {"space_group": "I4_1/amd", "origin_choice": 2, "cell": {"a": 7.023, "c": 6.23}, "sites": [["Lu", "4a", 0, 0.75, 0.125], ["V", "4b", 0, 0.25, 0.375], ["O", "16h", 0, 0.0638, 0.2039]]}}, "values": {"volume_Å3_per_atom": 13.66, "density_g_per_cm3": 5.87, "formation_energy_eV_per_atom": -3.328, "band_gap_eV": 2.71, "least_direct_gap_eV": 2.71, "magnetic_order": "none"}, "measured": ["Measured at 298 K: a = 7.023 Å and c = 6.230 Å (Patwe et al., American Mineralogist, 2009; COD 9013518). The relaxed volume is 6.7% larger. In the measured cell, the relaxed fractional coordinates put every atom within 0.02 Å of its measured place."], "notes_on_the_results": {"notes": ["Relaxed LuVO₄: space group I4_1/amd, 12 atoms in the primitive cell, 13.66 Å³ per atom, 5.87 g/cm³", "Neighbours: Lu has 8 O (4 at 2.29 and 4 at 2.47 Å) [distorted LuO₈ triangular dodecahedron]. V has 4 O at 1.74 Å [VO₄ tetrahedron, angles 101 to 114°]. O has 1 V at 1.74 Å and 2 Lu at 2.29 and 2.47 Å. The shortest Lu–V distance is 3.19 Å, Lu–Lu 3.92 Å and V–V 3.92 Å.", "Formation energy: −3.328 eV per atom, from hcp Lu (space group P6_3/mmc), bcc V (space group Im-3m) and O₂ molecules.", "Magnetism: no moments survive from a start with parallel spins.", "Band gap (vdW-DF2): 2.71 eV, direct, at Γ."]}, "run_times": {"this_calculation": ["VASP, vdW-DF2 single point, 2 runs (12 atoms): 52 s (3×3×3 k-mesh, spin-polarised, light settings) and 63 s (5×5×5 k-mesh) on 16 vCPUs (AMD EPYC).", "The learned potential PET-OMat, finite-difference Hessian to precondition DFT's relaxation (12 atoms): 13 s on 4 vCPUs (AMD EPYC).", "VASP, vdW-DF2 relaxation (12 atoms, 3×3×3 k-mesh, 4 steps): 2.8 min on 16 vCPUs (AMD EPYC).", "VASP, vdW-DF2 single point with band energies (12 atoms, 4×4×4 k-mesh, bands at 63 k-points): 2.4 min on 16 vCPUs (AMD EPYC).", "Together these used 1.9 vCPU-hours."]}}